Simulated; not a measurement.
{"formula": "PbTe", "space_group": "Fm-3m", "property": "doping limits", "method": {"name": "r²SCAN+rVV10 supercells of the charged native defects, at one k-point, corrected for their size, and set against HSE06's band edges", "program": "VASP 6.6.1, with our DFT code for the band edges and the permittivity, and pydefect 0.10.1 for the correction", "known_error": "Where two crystals' limits differed by 0.75 eV or more, the one with the lower value had reached the higher measured carrier density in 26 of 26 p-type pairs, mostly against three oxides, and 36 of 47 n-type ones, and in wide gaps the limits can be too hopeful by 0.7 eV or more."}, "notes": ["A limit is the Fermi level at which the first of these native defects costs nothing, and says nothing of whether a dopant dissolves or is shallow.", "The remaining notes are on the crystal's structure and ground state.", "The ground state's two gaps alone don't show whether spin–orbit coupling has inverted the bands.", "Without spin–orbit coupling, the gap in r²SCAN+rVV10 of a compound of Pb, Bi or Po can be far wider than the real one, as it is in PbTe and Bi₂Te₃.", "With spin–orbit coupling a gap in r²SCAN+rVV10 is usually too narrow, unless the bands are inverted, so it needn't be nearer the real one than the gap without."], "caution": "The crystal's structure or ground state is in some doubt; see the notes after the results.", "values": {"host_band_gap_eV": 1.15, "p_type_limit_above_valence_band_eV": -0.34, "n_type_limit_below_conduction_band_eV": 0.04, "growth_for_these_limits": "the best for each doping"}, "structure": {"cell": {"a": 6.491}, "sites": [["Pb", "4a", 0, 0, 0], ["Te", "4b", 0.5, 0.5, 0.5]], "relaxed_in": "r²SCAN+rVV10", "starting_structure": "a calculated one from the Materials Project"}, "ground_state": {"method": "r²SCAN+rVV10", "program": "our DFT code", "energy_above_hull_meV_per_atom": 0, "magnetic_order": "none"}, "notes_on_the_results": {"notes": ["The limits are from vacancies of Pb and Te; interstitial Pb and Te; the antisites Te on Pb and Pb on Te. Net charges are in brackets, with any spin. With its electrons paired, each is taken at its usual charges. Unpaired electrons are tried where one of those states has a level for them. A listed state needn't be the defect's stable one anywhere in the gap, and at a high charge may include carriers that the host traps beside it. The supercell has 54 atoms, and its images lie 13.8 Å apart. There, at one mean-value k-point, away from Γ, VASP relaxed 15 defect structures with PBEsol, and then, with r²SCAN+rVV10, each defect's best at each charge that it held. A relaxation stops, often at its first step in the second functional, once it is predicted to gain under 4 meV more in the first or 8 meV in the second, and that gain is counted. One that runs out of steps may have up to 50 meV left. The size correction (after Kumagai and Oba) uses a static permittivity of over 200.", "Aligned by the mean electrostatic potential, HSE06's valence-band top lies 0.13 eV below r²SCAN+rVV10's, and its conduction-band bottom 0.01 eV above r²SCAN+rVV10's, whose gap is 1.02 eV with the supercell's settings. These values leave out spin–orbit coupling, which narrows the ground state's gap by 0.93 eV. The chemical potentials are bounded by the crystal's competing phases, calculated in our DFT code with r²SCAN+rVV10 at 0 K. Any lower form of its own formula is ignored.", "p-type limit: −0.34 eV, counted from the valence-band top into the gap, and so inside the band. Only with the Fermi level there would the Te vacancy (2+) and Te on Pb (2+) cost nothing. This is in the growth that favours p-type doping most, with chemical potentials, counted from the elements at 0 K, of −0.70 eV for Pb and −0.28 eV for Te.", "In that growth, with the Fermi level at the valence-band top, the formation energies, in the order in which the donors would pin it, are 0.68 eV for the Te vacancy (2+), 0.68 eV for Te on Pb (2+), 1.43 eV for interstitial Pb (4+), 1.37 eV for interstitial Pb (3+, spin 1/2), 1.25 eV for interstitial Pb (2+), 1.05 eV for Te on Pb (+, spin 1/2) and 2.35 eV for interstitial Pb (+, spin 1/2). Where a defect costs more at a greater charge, by these energies it never takes that charge with the Fermi level in the gap. Around the Te vacancy (2+), its 6 nearest Pb (at first 3.25 Å away) move about 0.2 Å outwards.", "n-type limit: 0.04 eV, counted from the conduction-band bottom into the gap. With the Fermi level there, the Pb vacancy (2−) costs nothing. By HSE06's edges that is too near the edge to tell whether n-type doping is hindered. This is in the growth that favours n-type doping most, with chemical potentials, counted from the elements at 0 K, of 0.00 eV for Pb and −0.98 eV for Te, in equilibrium with elemental Pb.", "In that growth, with the Fermi level at the conduction-band bottom, the formation energies, in the order in which the acceptors would pin it, are −0.09 eV for the Pb vacancy (2−), 0.14 eV for Pb on Te (2−), 0.83 eV for Pb on Te (−, spin 1/2) and 3.32 eV for interstitial Te (2−). Around the Pb vacancy (2−), its 6 nearest Te (at first 3.25 Å away) move by under 0.05 Å on average.", "The Te vacancy (2−), the Te vacancy (−) and interstitial Te (−) are left out, since each doesn't hold that charge here, and gives electrons to the conduction band or to distant atoms. A hole or an electron in a wide orbital that is made of a band's own states is taken to move with that band's edge from r²SCAN to HSE06. The formation energies above include that change, which is 0.25 eV for interstitial Pb (4+), 0.13 eV for interstitial Pb (3+, spin 1/2) and 0.01 eV for interstitial Pb (+, spin 1/2).", "The remaining notes are on the crystal's structure and ground state.", "The crystal's relaxation moved far from the starting structure.", "The crystal's relaxation began in space group Pnma with 8 atoms in the primitive cell, and ended within 0.03 Å of the higher symmetry of space group Fm-3m."]}, "run_times": {"this_property": ["Our DFT code, r²SCAN single point, 2 runs (2 atoms): 3 s (8×8×8 k-mesh) and 6 s (5×5×5 k-mesh) on 4 vCPUs (Intel Xeon).", "Our DFT code, r²SCAN single point with band energies, 3 runs (2 atoms): from 3 s (5×5×5 k-mesh, bands at 47 k-points) to 6 s (5×5×5 k-mesh, bands at 13 k-points) on 4 vCPUs, summing to 13 s.", "Our DFT code, HSE06 single point with band energies (2 atoms, 6×6×6 k-mesh, bands at 1 k-point): 8 s on 16 vCPUs (AMD EPYC).", "Our DFT code, r²SCAN DFPT Γ-point phonons, permittivity and Born charges with their ground state (2 atoms, 7×7×7 k-mesh, 11×11×11 k-mesh for the density and further k-points of its own for the field's response): 46 s on 4 vCPUs (AMD EPYC).", "Our DFT code, r²SCAN DFPT Γ-point phonons with their ground state (2 atoms, 11×11×11 k-mesh): 12 s on 4 vCPUs (AMD EPYC).", "pydefect, finite-size charge corrections, 26 runs: 2 to 4 s each on 4 vCPUs (AMD EPYC), summing to 69 s.", "Its runs, timed or not, include those on the perfect crystal, and any on an element, but not those behind its hull of competing phases."]}}